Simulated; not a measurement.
{"material": "amorphous SiZnO₃ on InGaAs₂", "family": "amorphous insulators on silicon, germanium and other cubic channels", "design": {"channel": "InGaAs2", "host": "Si", "guest": "Zn", "share": 0.5, "nitrogen": 0}, "what": "one cell of amorphous SiZnO₃", "formula": "Zn25O75Si25", "method": "Quenched from the melt with the learned potential PET-MAD, which also gave the vibrations, and relaxed with its cell in r²SCAN (our DFT code). The gap with vibrations is from one snapshot, so its difference from the gap at rest is noisy. A gap is at Γ. It passes over one filled level for every 20 anions, and up to as many empty ones that are spread over fewer than ten atoms. The optical permittivity is from r²SCAN in VASP.", "check_against_measurements": {"summary": "This method failed its check, against internal photoemission from one group on 12 channels and photoemission from seven groups on silicon. Between channels, a change in the insulator's conduction edge over the channel's valence edge was 0.68 eV off (root mean square), where 0.5 was allowed and predicting no change gives 0.70. A change of insulator was 0.69 eV off for electrons, against 0.64, and 0.87 for holes, against 0.92. Without silica, both were about twice as far off as predicting no change. Against internal photoemission, the conduction edges of insulators other than silica lay 0.5 eV too low on silicon, on average, and 0.5 eV too high on germanium. Barriers for holes were 0.7 eV too high on average, and Al₂O₃'s and HfO₂'s on silicon 0.9 to 2.3 eV too high. Nine of the alloy channels weren't compared, SiGe among them. The channel's gap, which the barrier for electrons subtracts, is unchecked, as are the density, the permittivity and the bonds.", "properties": {}}, "caveats": ["By our own rule, a cell is partly crystallised if its cations' strongest Bragg peak is over half a perfect crystal's. Glassy ones have 0.15 to 0.4 of it, and some lie between.", "The hybrid's gaps of these glasses can miss those of real films by about 2 eV either way. Silica's is 9.9 eV against a measured 8.9 (Afanas'ev and Stesmans, 2000)."], "quench_ps": 15.3, "partly_crystallised": false, "density_g_cm3": 3.348, "optical_permittivity_zz": 2.618, "gap_ev": {"r2scan": 3.276, "hse06": 4.559, "dielectric_dependent_pbe0": 6.675, "dielectric_dependent_pbe0_with_vibrations": 6.55}, "cations": {"Si": {"anions_around": 4.0, "median_bond_angstrom": 1.624}, "Zn": {"anions_around": 3.76, "median_bond_angstrom": 1.968}}, "largest_force_left_ev_angstrom": 0.062, "structure_from_learned_potential": {"lattice_angstrom": [[12.089, 0.0, 0.0], [0.0, 12.089, 0.0], [0.0, 0.0, 12.089]], "sites_fractional": [["Si", 0.5485, 0.7138, 0.4949], ["O", 0.6499, 0.4435, 0.6091], ["O", 0.8658, 0.8671, 0.2687], ["O", 0.9121, 0.119, 0.4398], ["Zn", 0.1235, 0.597, 0.6151], ["Si", 0.8064, 0.9439, 0.1755], ["O", 0.0247, 0.1967, 0.0279], ["Zn", 0.8889, 0.5329, 0.4296], ["Zn", 0.5517, 0.0818, 0.7368], ["Zn", 0.7787, 0.1563, 0.8424], ["Zn", 0.8118, 0.7757, 0.5356], ["O", 0.8511, 0.0965, 0.6956], ["O", 0.8682, 0.2848, 0.7891], ["O", 0.9998, 0.4649, 0.3345], ["O", 0.8699, 0.2943, 0.259], ["Si", 0.3322, 0.7198, 0.89], ["Zn", 0.786, 0.1946, 0.3784], ["O", 0.9656, 0.6839, 0.7404], ["Si", 0.8846, 0.7328, 0.2839], ["Zn", 0.282, 0.4808, 0.7948], ["O", 0.4234, 0.746, 0.9876], ["Zn", 0.2653, 0.0999, 0.5358], ["O", 0.71, 0.0291, 0.4829], ["O", 0.1216, 0.0826, 0.4852], ["O", 0.8987, 0.0427, 0.9201], ["O", 0.7425, 0.4781, 0.4074], ["O", 0.6198, 0.1601, 0.8619], ["Zn", 0.0773, 0.7684, 0.0995], ["O", 0.3786, 0.7458, 0.7699], ["O", 0.0558, 0.3668, 0.159], ["Zn", 0.9218, 0.8852, 0.9733], ["O", 0.3904, 0.4233, 0.0844], ["O", 0.298, 0.1652, 0.7845], ["Zn", 0.2091, 0.7669, 0.4428], ["O", 0.1357, 0.741, 0.5732], ["O", 0.7862, 0.8759, 0.0618], ["O", 0.4404, 0.2701, 0.2669], ["O", 0.0741, 0.9202, 0.0177], ["O", 0.4917, 0.0659, 0.2513], ["Si", 0.348, 0.0805, 0.8758], ["Zn", 0.9649, 0.0215, 0.7664], ["O", 0.3787, 0.1453, 0.4236], ["O", 0.5715, 0.2909, 0.0414], ["Zn", 0.0376, 0.8182, 0.6688], ["Si", 0.6719, 0.5268, 0.9145], ["Si", 0.4807, 0.7576, 0.1077], ["Zn", 0.9158, 0.6394, 0.8941], ["Si", 0.8651, 0.3903, 0.8676], ["Si", 0.5178, 0.4128, 0.0785], ["Zn", 0.2597, 0.4887, 0.0333], ["O", 0.5584, 0.6427, 0.3879], ["O", 0.4359, 0.9988, 0.8188], ["O", 0.887, 0.0497, 0.1425], ["O", 0.1978, 0.6045, 0.1354], ["O", 0.7412, 0.4116, 0.9118], ["O", 0.9566, 0.7326, 0.0034], ["Si", 0.6865, 0.3931, 0.4903], ["O", 0.213, 0.8153, 0.1789], ["O", 0.5773, 0.4267, 0.207], ["Si", 0.8999, 0.5829, 0.6823], ["Si", 0.9118, 0.1235, 0.0301], ["O", 0.5964, 0.696, 0.127], ["O", 0.2441, 0.0145, 0.9261], ["O", 0.7592, 0.2836, 0.5167], ["O", 0.8071, 0.2066, 0.0137], ["Si", 0.0336, 0.1754, 0.457], ["Si", 0.5617, 0.3202, 0.2902], ["O", 0.1684, 0.4727, 0.6852], ["Si", 0.3904, 0.1444, 0.2892], ["Si", 0.1567, 0.9138, 0.9129], ["O", 0.6191, 0.5507, 0.794], ["O", 0.9008, 0.878, 0.6119], ["O", 0.651, 0.8112, 0.503], ["O", 0.3969, 0.7027, 0.199], ["Zn", 0.1424, 0.3392, 0.615], ["O", 0.063, 0.2545, 0.351], ["Zn", 0.4707, 0.2387, 0.5067], ["O", 0.4783, 0.2051, 0.6585], ["Si", 0.5672, 0.0, 0.1663], ["Si", 0.0565, 0.3309, 0.0283], ["O", 0.4191, 0.1546, 0.9635], ["Zn", 0.8701, 0.2471, 0.6308], ["Zn", 0.7554, 0.2632, 0.1469], ["O", 0.0822, 0.9229, 0.7954], ["O", 0.0179, 0.262, 0.5641], ["Si", 0.391, 0.9028, 0.4772], ["O", 0.576, 0.5071, 0.0032], ["Si", 0.2651, 0.6943, 0.2132], ["Si", 0.6151, 0.9469, 0.5207], ["O", 0.2917, 0.5913, 0.9027], ["Si", 0.5512, 0.1719, 0.9788], ["O", 0.6634, 0.2345, 0.274], ["Si", 0.9937, 0.3418, 0.2756], ["O", 0.4992, 0.8898, 0.1321], ["O", 0.9506, 0.3951, 0.9689], ["O", 0.0071, 0.7061, 0.2385], ["O", 0.5771, 0.9529, 0.6491], ["Zn", 0.2566, 0.9537, 0.2339], ["O", 0.2962, 0.8897, 0.3839], ["O", 0.8934, 0.4997, 0.7899], ["Zn", 0.0917, 0.5704, 0.2608], ["O", 0.3838, 0.3708, 0.7675], ["O", 0.2811, 0.2598, 0.597], ["O", 0.7564, 0.6267, 0.9422], ["O", 0.7915, 0.6612, 0.2182], ["Zn", 0.4191, 0.8815, 0.7108], ["O", 0.2204, 0.7959, 0.9141], ["O", 0.562, 0.6445, 0.6086], ["O", 0.339, 0.9612, 0.5862], ["Si", 0.648, 0.5641, 0.6664], ["O", 0.687, 0.9789, 0.2249], ["O", 0.5074, 0.958, 0.4402], ["Si", 0.3611, 0.2572, 0.7083], ["O", 0.773, 0.6219, 0.6483], ["O", 0.2242, 0.6539, 0.3357], ["O", 0.5663, 0.3489, 0.4274], ["O", 0.1661, 0.3742, 0.972], ["Zn", 0.853, 0.015, 0.5502], ["O", 0.4295, 0.7764, 0.5128], ["Zn", 0.7484, 0.7194, 0.0711], ["Zn", 0.6431, 0.6148, 0.2643], ["O", 0.5973, 0.0758, 0.0599], ["O", 0.2805, 0.103, 0.2299], ["O", 0.961, 0.5342, 0.5762], ["O", 0.8749, 0.6973, 0.4139]]}, "structure_after_r2scan": {"lattice_angstrom": [[12.054, -0.278, -0.165], [-0.278, 12.109, 0.231], [-0.165, 0.231, 12.029]], "sites_fractional": [["Si", 0.5513, 0.7122, 0.4926], ["O", 0.6453, 0.4442, 0.5959], ["O", 0.8578, 0.8591, 0.2758], ["O", 0.9114, 0.1256, 0.456], ["Zn", 0.1266, 0.6095, 0.6238], ["Si", 0.803, 0.9389, 0.1797], ["O", 0.0284, 0.1941, 0.0391], ["Zn", 0.8896, 0.525, 0.4326], ["Zn", 0.5466, 0.0986, 0.7249], ["Zn", 0.7755, 0.1548, 0.8473], ["Zn", 0.8078, 0.7728, 0.5304], ["O", 0.8492, 0.1012, 0.7043], ["O", 0.8548, 0.2931, 0.7936], ["O", 0.997, 0.4595, 0.3384], ["O", 0.8743, 0.2816, 0.2649], ["Si", 0.3346, 0.7239, 0.8924], ["Zn", 0.7758, 0.1846, 0.3903], ["O", 0.971, 0.6844, 0.735], ["Si", 0.8864, 0.7277, 0.2885], ["Zn", 0.2971, 0.4879, 0.7991], ["O", 0.4241, 0.7477, 0.9944], ["Zn", 0.2623, 0.064, 0.5151], ["O", 0.707, 0.0381, 0.4796], ["O", 0.1158, 0.0875, 0.517], ["O", 0.9021, 0.0429, 0.9269], ["O", 0.7398, 0.4744, 0.3946], ["O", 0.6175, 0.165, 0.8601], ["Zn", 0.0786, 0.7626, 0.1005], ["O", 0.3883, 0.7474, 0.774], ["O", 0.0612, 0.3638, 0.1675], ["Zn", 0.9221, 0.887, 0.9867], ["O", 0.3923, 0.4238, 0.0837], ["O", 0.2948, 0.1804, 0.7622], ["Zn", 0.1891, 0.7653, 0.4284], ["O", 0.1239, 0.7498, 0.5644], ["O", 0.7814, 0.8728, 0.0663], ["O", 0.4399, 0.2629, 0.2587], ["O", 0.0826, 0.9136, 0.0155], ["O", 0.4876, 0.0594, 0.2508], ["Si", 0.341, 0.0933, 0.8571], ["Zn", 0.9633, 0.0258, 0.7744], ["O", 0.3686, 0.1386, 0.4168], ["O", 0.5683, 0.2918, 0.0382], ["Zn", 0.0339, 0.8277, 0.6603], ["Si", 0.6762, 0.5258, 0.9131], ["Si", 0.4852, 0.75, 0.1157], ["Zn", 0.911, 0.6561, 0.8864], ["Si", 0.8652, 0.3925, 0.8768], ["Si", 0.5187, 0.4118, 0.0736], ["Zn", 0.2609, 0.4901, 0.0382], ["O", 0.5767, 0.6447, 0.3899], ["O", 0.4255, 0.013, 0.8033], ["O", 0.8942, 0.0405, 0.149], ["O", 0.1943, 0.5963, 0.1387], ["O", 0.75, 0.4173, 0.9343], ["O", 0.9492, 0.731, 0.0107], ["Si", 0.683, 0.3898, 0.4838], ["O", 0.2231, 0.8047, 0.1702], ["O", 0.5825, 0.424, 0.2023], ["Si", 0.9015, 0.5801, 0.6822], ["Si", 0.9136, 0.1205, 0.0372], ["O", 0.599, 0.6886, 0.134], ["O", 0.2372, 0.0249, 0.9103], ["O", 0.7593, 0.2871, 0.5186], ["O", 0.8078, 0.1984, 0.0196], ["Si", 0.0346, 0.1816, 0.4762], ["Si", 0.5631, 0.314, 0.2848], ["O", 0.179, 0.4858, 0.6877], ["Si", 0.3873, 0.1366, 0.2823], ["Si", 0.1574, 0.9143, 0.9061], ["O", 0.6284, 0.5299, 0.7871], ["O", 0.8922, 0.8784, 0.611], ["O", 0.6482, 0.8188, 0.5089], ["O", 0.4004, 0.6888, 0.2052], ["Zn", 0.1531, 0.3572, 0.6095], ["O", 0.0704, 0.2562, 0.3657], ["Zn", 0.4328, 0.2616, 0.4947], ["O", 0.4808, 0.2245, 0.6489], ["Si", 0.5645, 0.9988, 0.1686], ["Si", 0.0624, 0.3279, 0.0371], ["O", 0.414, 0.1629, 0.9484], ["Zn", 0.8721, 0.2558, 0.6375], ["Zn", 0.7606, 0.2575, 0.1504], ["O", 0.0743, 0.9222, 0.7923], ["O", 0.0234, 0.2707, 0.577], ["Si", 0.3885, 0.8875, 0.4701], ["O", 0.576, 0.5091, 0.9965], ["Si", 0.2683, 0.6845, 0.2149], ["Si", 0.6117, 0.9522, 0.5208], ["O", 0.2867, 0.596, 0.9058], ["Si", 0.5464, 0.1755, 0.9733], ["O", 0.6624, 0.231, 0.2735], ["Si", 0.9971, 0.3366, 0.2832], ["O", 0.5022, 0.8813, 0.1433], ["O", 0.958, 0.3892, 0.9737], ["O", 0.0133, 0.7129, 0.2513], ["O", 0.5763, 0.9641, 0.6489], ["Zn", 0.2604, 0.9458, 0.2153], ["O", 0.289, 0.8889, 0.3767], ["O", 0.8913, 0.5046, 0.7977], ["Zn", 0.0872, 0.5684, 0.2638], ["O", 0.3976, 0.382, 0.7746], ["O", 0.301, 0.307, 0.5812], ["O", 0.7521, 0.6371, 0.9325], ["O", 0.8005, 0.6492, 0.2174], ["Zn", 0.4268, 0.8854, 0.7133], ["O", 0.2271, 0.8034, 0.9052], ["O", 0.5623, 0.6429, 0.6104], ["O", 0.3369, 0.9377, 0.5797], ["Si", 0.6495, 0.5584, 0.6597], ["O", 0.6884, 0.9838, 0.2245], ["O", 0.5027, 0.9552, 0.4387], ["Si", 0.3705, 0.2797, 0.6992], ["O", 0.7757, 0.6195, 0.6428], ["O", 0.224, 0.6478, 0.3386], ["O", 0.5631, 0.3433, 0.4198], ["O", 0.1727, 0.3696, 0.9793], ["Zn", 0.8467, 0.0186, 0.5625], ["O", 0.428, 0.762, 0.4965], ["Zn", 0.7476, 0.7119, 0.0715], ["Zn", 0.6539, 0.5933, 0.2715], ["O", 0.5843, 0.0754, 0.0573], ["O", 0.2778, 0.0952, 0.2163], ["O", 0.9595, 0.5252, 0.5823], ["O", 0.874, 0.6899, 0.4193]]}, "run_times": ["r²SCAN and HSE06 on the channel's crystal in our DFT code (8 atoms): 279 s on 16 vCPUs (AMD EPYC).", "melt, quench and vibrations of the glass with PET-MAD, 6 runs (125 atoms): 3,108 to 3,259 s each on 4 vCPUs (AMD EPYC).", "r²SCAN relaxation of the glass in our DFT code, 6 runs (125 atoms): 172 to 608 s each on 16 vCPUs (AMD EPYC, Intel Xeon).", "levels of the glass in our DFT code, once with HSE06 and twice with dielectric-dependent PBE0, 6 runs (125 atoms): 510 to 662 s each on 16 vCPUs (AMD EPYC, Intel Xeon).", "melt and quench of the insulator on the channel with PET-MAD, 10 runs (270 atoms): 657 to 1,672 s each on 16 vCPUs (AMD EPYC, Intel Xeon).", "r²SCAN relaxation of the stack in our DFT code, 10 runs (270 atoms): 278 to 545 s each on 16 vCPUs (AMD EPYC, Intel Xeon)."]}